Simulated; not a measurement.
{"title": "Selective deposition: binding and first reactions of Mo(C₆H₆)₂ [bis(benzene)molybdenum] on Si(100)-(2×1), with one H on each dimer atom", "notation": "A star marks what is bound to the surface. ·H marks a molecule or ligand that has taken up a hydrogen. C₆H₆ is benzene.", "series": [{"series": "Selective deposition: Mo(C₆H₆)₂ [bis(benzene)molybdenum] on each surface", "what_changes": "the surface"}, {"series": "Selective deposition: each precursor on Si(100)-(2×1), with one H on each dimer atom", "what_changes": "the precursor"}], "method": {"slab": "The slab was cut from the bulk crystal, with 7 atomic layers and an H-capped back. The lowest 2 layers and their H are held. For this record DFT relaxed all but the 32 held atoms of the slab's 80 (Si₅₆H₂₄), in a periodic cell of 10.87 by 10.87 Å at 90° (1.18 nm²) that is 30 Å high.", "dft": "Plane-wave PAW DFT, with a cutoff of 510 eV (around which the plane waves fade out), a 2×2 mesh of k-points shifted from Γ by 0.5 and 0.5 of a step, Gaussian smearing of 0.01 eV and a dipole correction. Each gas is one molecule in a box, at the same cutoff. Structures were converged on r²SCAN+rVV10's own forces, to 0.03 eV/Å unless a doubt says otherwise, by our optimiser, in which a learned potential only chooses the next point. Each energy is then a single point with a search for lower electronic states, magnetic ones included. The values in HSE06-D3(BJ), optB88-vdW and rev-vdW-DF2 are such single points on r²SCAN+rVV10's structures, and not those methods' own minima or saddles. ωB97M-V was run only where r²SCAN+rVV10 gives the slab a gap of over 1.2 eV in all the states concerned.", "search_for_poses": "Poses of the whole molecule were proposed by the learned potential PET-MAD-S 1.6.0 and another learned potential, from 240 starts and by brief heating. DFT relaxed 6 of the lowest. The bound state is the lowest that stayed whole, of those and of the reactions' own starts, and a lower one may exist.", "search_for_reactions": "The sorts of reaction were chosen by rule, from the molecule's groups and the face's sites. Each was searched with the potential PET-MAD (PET-MAD-S 1.6, learned from r²SCAN without spin), with D3(BJ) added, from many docked starts at a few sites of each kind and from the lowest poses, by climbing from half-made bonds and by driving them. A second search with a learned potential proposed further paths. DFT followed the likeliest paths of the likeliest sorts, going by their tops and by how firmly their products are held. A product is its own path's, and a lower one may lie at another site. A saddle has a negative curvature in DFT, and was followed down on both sides. No barrier was searched for between the gas, the bound state and a path's own start. A lower path, or another reaction altogether, may exist.", "warnings": "The optimiser's points go through the program's interface for dynamics, which can warn of a trajectory's energy whenever the search jumps to an unrelated structure. A real change of electronic state at a given structure shows against its single point, and is then listed as a doubt.", "states": "All of these are r²SCAN+rVV10's, unless a key names another method. An atom's number is its place in the cell, and a bonded neighbour is any atom within about 1.3 times the sum of the covalent radii, which at a saddle can be a mere contact. Energies count from the surface before the step, with any arriving gas far away. An imaginary wavenumber is from DFT's curvature along a direction that the optimiser's model gave, so its size is a lower limit. Bader's charges are left out where their basins were doubtful, and on a slab with covalent bonds between like atoms, where their signs can mislead. Löwdin's are on another scale, and are too positive by the electrons that their orbitals miss, as their mean shows. A slab's gap and edges are those of the whole thin slab at its k-points, surface states and underside included, so they aren't the material's own. Those points omit Γ, so they can overstate even the slab's gap, and serve only to compare states. Where a molecule has no bound empty level, its LUMO is a state of its box. The dipole is the whole cell's, and is positive where its positive end is on top. Lists of vibrations hold the other atoms still, and so can give a smaller imaginary one. Positions are those of the molecule and the atoms that hold it, with the vacuum along +z."}, "known_errors": ["This method's transition states missed our check against measurements: r²SCAN+rVV10 put 18 of 19, mostly of small molecules on silicon and metals, lower against the gas than experiments do, and was off by 0.38 eV on average (76% of their mean size, or 3.7 decades in a rate at 250 °C), and rev-vdW-DF2 by 0.30 eV (59%). A second check judged r²SCAN+rVV10's mean errors by pass marks that we fixed beforehand. Its measurements are mostly of small molecules, and its desorptions mostly of weakly bound ones, near 200 K. The 55 free-energy barriers to desorption from metals were 22% off, mostly too high, which passes, but is no better than guessing one value for all (rev-vdW-DF2 was 30% off, mostly too low, and misses). Without Au and Ag r²SCAN+rVV10's error is 32%, which would miss. The 31 on bare oxides and graphite were 18% off, which passes (rev-vdW-DF2 was 29% off, and misses). The 20 prefactors of desorption were 1.5 decades off, mostly too high, which only just passes, but is no better than guessing one value for all. The 16 free-energy barriers to a first reaction on metals were 26% off, mostly too low, which misses (rev-vdW-DF2 was 26% off, mostly too low, and misses). The 14 free-energy barriers to a layer's decomposition on metals were 51% off, mostly too high, which misses, and is no better than guessing one value for all (rev-vdW-DF2 was 50% off, and misses). The worst was four times too high, in a perfect layer that left its fragments no free site, and 3 more layers gave no value. The 10 chances that a precursor reacts at a collision were 4.2 decades off, too high in 8, which misses, and is no better than guessing one value for all (rev-vdW-DF2 was 4.0 decades off, too high in 8, and misses). About half of those references are our estimates from the dose that saturates a face, whereas the calculation is for its best site. The 12 chances that H₂ or CH₄ reacts at a collision with a metal were 1.6 decades off, too high in 12, which passes (rev-vdW-DF2 was 1.0 decades off, too high in 10, and passes). The 43 full layers' densities were 27% off, which misses. On metals the outcome was right for 42 of 43 molecules that react on heating, and 18 of 27 that leave whole, which misses. Another 5 of its slowest cases hadn't ended. No rate was checked for a precursor of Mo, Ru or Hf, on a native oxide, or for any precursor on a layer.", "In r²SCAN+rVV10, 39 bound states moved by 0.02 eV on average (1% of the binding), and by 0.2 eV at most. The tops of 34 fastest reactions moved by 0.11 eV (11% of the barrier): four were lower by 0.1 to 0.5 eV, and three were higher, the worst by 0.8 and 1.2 eV. Once a slower reaction's top fell by 0.5 eV, which made it the fastest. Both searches share their potentials and their rules for sites, so they can miss the same path.", "Outside the rates, energies are electronic ones, extrapolated to no smearing, with no zero-point, thermal or entropy terms and no spin–orbit coupling. They hold for this slab and coverage, and the slab's size wasn't varied for this case.", "The face is one ideal slab, without steps, defects or impurities other than any that its description names, and it carries one such molecule in each cell.", "These are calculated steps on ideal slabs, and no forecast of whether or where a film grows, even where the methods agree. A rule that we built on such steps called 22 of 50 published cases of selective deposition rightly (44%), where always saying “no selectivity” gets 25.", "Our H-terminated Si(100) is taken to keep all its H, but a dimer's loss of H₂ costs only 2.2 eV on average in r²SCAN+rVV10. So a hot face has some bare dimers, whose reactions are left out, and can outweigh those that are given."], "doubts": ["This is the flat monohydride, whereas a wafer that was last cleaned in HF is rougher and richer in H.", "Some of these results are doubtful; see the notes after them."], "binding": {"value": {"quantity": "adsorption energy, which is negative where it binds. With its sign turned it's the barrier to desorption, if none lies in the way of adsorption", "eV": {"r²SCAN+rVV10": -0.59, "HSE06-D3(BJ)": -0.71, "optB88-vdW": -0.74, "rev-vdW-DF2": -0.57}, "agreement": "The slab's 4 methods with dispersion agree on the sign, and span 0.17 eV, or 29% of r²SCAN+rVV10's value."}, "relaxed_poses_above_the_lowest_in_r²SCAN+rVV10_eV": "0.00, 0.02, 0.08, 0.13, 0.40 (it reacted), 1.02 (it reacted). These are the relaxations' own energies, before any search for a lower magnetic state.", "held_by": "no bond or hydrogen bond, going by distances", "shortest_distances_Å": {"its H to the face's H": 2.37}, "states": {"the surface alone": {"bonded_neighbours_Å": {"H78": "Si54 1.49"}, "loewdin_charges_e": {"H78": -0.04, "mean of all atoms": 0.04}, "gap_eV": {"r²SCAN+rVV10": 1.69, "HSE06-D3(BJ)": 2.12}, "band_edges_from_the_vacuum_eV": {"r²SCAN+rVV10": {"highest_filled": -5.24, "lowest_empty": -3.56}, "HSE06-D3(BJ)": {"highest_filled": -5.49, "lowest_empty": -3.37}}, "dipole_e_Å": 0.04}, "the free molecule": {"bonded_neighbours_Å": {"Mo81": "12 C at 2.28 to 2.28", "H92": "C86 1.08", "H105": "C99 1.08"}, "loewdin_charges_e": {"Mo81": 0.48, "H92": 0.21, "H105": 0.21, "mean of all atoms": 0.04}, "homo_lumo_gap_eV": {"r²SCAN+rVV10": 1.88, "HSE06-D3(BJ)": 2.77}}, "the bound molecule": {"bonded_neighbours_Å": {"H78": "Si54 1.49", "Mo81": "12 C at 2.27 to 2.29", "H92": "C86 1.08", "H105": "C99 1.08"}, "loewdin_charges_e": {"H78": -0.06, "Mo81": 0.51, "H92": 0.2, "H105": 0.2, "mean of all atoms": 0.04}, "gap_eV": {"r²SCAN+rVV10": 0.13, "HSE06-D3(BJ)": 0.6}, "dipole_e_Å": 0.38}}, "vibrations": {"method": "r²SCAN+rVV10, harmonic, with imaginary wavenumbers written as negative", "moving_atoms": "C12H12Mo", "zero_point_energy_less_the_reactants_eV": 0.02, "wavenumbers_per_cm": [3171, 3168, 3166, 3165, 3162, 3160, 3156, 3154, 3152, 3150, 3129, 3128, 1529, 1528, 1476, 1475, 1455, 1452, 1452, 1450, 1414, 1396, 1344, 1343, 1156, 1155, 1151, 1149, 1135, 1129, 1024, 1016, 1014, 1013, 1012, 1010, 983, 980, 927, 925, 923, 920, 874, 873, 850, 848, 839, 836, 791, 790, 640, 636, 636, 632, 604, 603, 464, 463, 431, 430, 365, 359, 355, 349, 348, 283, 126, 124, 68, 58, 54, 41, 33, 21, 15]}, "positions_Å": "Si54 -0.50 8.66 14.94; H78 -0.11 8.27 16.32; Mo81 1.34 6.81 19.09; C82 0.09 5.56 20.53; C83 0.95 4.69 19.83; C84 0.94 4.66 18.41; C85 0.06 5.52 17.70; C86 -0.80 6.40 18.40; C87 -0.78 6.42 19.82; H88 0.12 5.59 21.61; H89 1.64 4.04 20.37; H90 1.60 4.00 17.87; H91 0.06 5.51 16.61; H92 -1.46 7.06 17.86; H93 -1.43 7.10 20.35; C94 1.72 8.93 19.83; C95 2.58 8.05 20.54; C96 3.46 7.19 19.83; C97 3.49 7.21 18.42; C98 2.63 8.09 17.71; C99 1.75 8.95 18.41; H100 1.04 9.57 20.36; H101 2.55 8.02 21.62; H102 4.10 6.51 20.38; H103 4.15 6.55 17.88; H104 2.65 8.10 16.62; H105 1.09 9.61 17.87"}, "reactions": [{"sort": "loss of its C₆H₆ to the gas", "equation": "Mo(C₆H₆)₂ → Mo(C₆H₆)* + C₆H₆", "reacting_bonds": {"where_the_path's_search_began": "at a SiH bonded to three Si", "bonds_to_break": ["Mo81–C82", "Mo81–C83", "Mo81–C84", "Mo81–C85", "Mo81–C86", "Mo81–C87"], "pairs_that_the_search_drew_together": ["Mo81–H73", "Mo81–Si49"], "bonds_free_to_break_or_stay": ["Si49–H73"]}, "outcome": "Two saddles were found on the path. The product has a lower form, which DFT relaxed from another start, and the way to it wasn't calculated.", "doubts": ["Some of these results are doubtful; see the notes after them."], "clusters": "A value “on a cluster” is the slab's in HSE06-D3(BJ), plus the named method's less HSE06-D3(BJ)'s on C12H26MoSi9, which is cut from each structure around the reacting atoms, with H on its 12 cut bonds. A gas is its own cluster. Those runs are the DFT code's, all-electron and scalar-relativistic, with the functionals in x2c-TZVPPall with added diffuse functions, and with no counterpoise correction. Whatever the cluster leaves out, such as most of a molecule's binding by dispersion, stays the hybrid's. As a test of the cut, the change from r²SCAN+rVV10 to HSE06-D3(BJ) in the reaction energy differs by 0.09 eV between cluster and slab, or 22% of that value.", "values": [{"quantity": "barrier, from the bound molecule to the highest saddle", "eV": {"HSE06-D3(BJ)": 1.84, "optB88-vdW": 1.57, "rev-vdW-DF2": 1.58}}, {"quantity": "energy of the highest saddle, from the reactants apart", "eV": {"HSE06-D3(BJ)": 1.12, "optB88-vdW": 0.83, "rev-vdW-DF2": 1.01, "ωB97M-V on a cluster": 1.41}}, {"quantity": "reaction energy with all the products on the surface, from the reactants apart", "eV": {"r²SCAN+rVV10": 0.03, "HSE06-D3(BJ)": -0.14, "optB88-vdW": -0.22, "rev-vdW-DF2": 0.03, "ωB97M-V on a cluster": -0.01}, "agreement": "The slab's 4 methods with dispersion lie on both sides of zero, and span 0.25 eV."}, {"quantity": "reaction energy with the by-product in the gas, from the reactants apart", "eV": {"r²SCAN+rVV10": 0.41, "HSE06-D3(BJ)": 0.33, "optB88-vdW": 0.27, "rev-vdW-DF2": 0.39, "ωB97M-V on a cluster": 0.47}, "agreement": "The slab's 4 methods with dispersion agree on the sign, and span 0.14 eV, or 34% of r²SCAN+rVV10's value."}, {"quantity": "the same, with the product in its settled form", "eV": {"r²SCAN+rVV10": 0.01, "HSE06-D3(BJ)": -0.13, "optB88-vdW": -0.02, "rev-vdW-DF2": 0.01}, "agreement": "The slab's 4 methods with dispersion lie on both sides of zero, and span 0.14 eV."}, {"quantity": "desorption energy of the by-product, which includes the surface's relaxation afterwards, with no barrier searched for", "eV": {"r²SCAN+rVV10": 0.38, "HSE06-D3(BJ)": 0.48, "optB88-vdW": 0.5, "rev-vdW-DF2": 0.36, "ωB97M-V on a cluster": 0.47}, "agreement": "The slab's 4 methods with dispersion agree on the sign, and span 0.14 eV, or 37% of r²SCAN+rVV10's value."}], "notes": ["Where two minima follow each other on the path, the saddle between them wasn't located. They can differ in conformation or in bonding."], "states": [{"state": "the path's start", "is": "a minimum", "energy_eV": -0.57, "lengths_Å": {"Mo81–C82": 2.28, "Mo81–C83": 2.28, "Mo81–C84": 2.27, "Mo81–C85": 2.28, "Mo81–C86": 2.28, "Mo81–C87": 2.28, "Mo81–H73": 3.5, "Mo81–Si49": 4.8, "Si49–H73": 1.49}, "bonded_neighbours_Å": {"Si49": "H73 1.49, Si48 2.35, Si41 2.36, Si52 2.41", "H73": "Si49 1.49", "Mo81": "12 C at 2.27 to 2.28", "C87": "H93 1.09, C86 1.42, C82 1.42, Mo81 2.28"}, "loewdin_charges_e": {"Si49": 0.13, "H73": -0.06, "Mo81": 0.51, "C82": -0.16, "C83": -0.16, "C84": -0.16, "C85": -0.16, "C86": -0.16, "C87": -0.16, "mean of all atoms": 0.04}, "gap_eV": {"r²SCAN+rVV10": 0.12, "HSE06-D3(BJ)": 0.62}, "dipole_e_Å": 0.37}, {"state": "saddle 1", "is": "a saddle", "lengths_Å": {"Mo81–C82": 2.39, "Mo81–C83": 2.8, "Mo81–C84": 2.8, "Mo81–C86": 2.3, "Mo81–C87": 2.3, "Mo81–H73": 2.12, "Mo81–Si49": 3.66, "Si49–H73": 1.58}, "imaginary_wavenumber_per_cm": 230, "bonded_neighbours_Å": {"Si49": "H73 1.58, Si41 2.36, Si48 2.37, Si52 2.40", "H73": "Si49 1.58, Mo81 2.12", "Mo81": "H73 2.12, 10 C at 2.19 to 2.40"}, "loewdin_charges_e": {"Si49": 0.09, "H73": -0.09, "Mo81": 0.69, "C82": -0.21, "C83": -0.13, "C84": -0.13, "C85": -0.22, "C86": -0.16, "C87": -0.17, "mean of all atoms": 0.04}, "gap_eV": {"r²SCAN+rVV10": 0.34, "HSE06-D3(BJ)": 0.66}, "dipole_e_Å": 0.49}, {"state": "intermediate 1", "is": "a minimum", "energy_eV": -0.19, "lengths_Å": {"Mo81–C82": 2.31, "Mo81–C83": 3.08, "Mo81–C84": 3.09, "Mo81–C85": 2.35, "Mo81–C86": 2.29, "Mo81–C87": 2.27, "Mo81–H73": 1.72, "Mo81–Si49": 2.56, "Si49–H73": 2.09}}, {"state": "intermediate 2", "is": "a minimum", "energy_eV": -0.03, "lengths_Å": {"Mo81–C82": 2.15, "Mo81–C83": 2.47, "Mo81–C84": 3.15, "Mo81–C85": 3.53, "Mo81–C86": 3.18, "Mo81–C87": 2.41, "Mo81–H73": 1.72, "Mo81–Si49": 2.53, "Si49–H73": 1.92}}, {"state": "saddle 2", "is": "a saddle", "energy_eV": 0.88, "lengths_Å": {"Mo81–C82": 2.9, "Mo81–C83": 3.7, "Mo81–C84": 4.5, "Mo81–C85": 4.64, "Mo81–C86": 4.04, "Mo81–C87": 3.12, "Mo81–H73": 1.78, "Mo81–Si49": 2.46, "Si49–H73": 1.91}, "imaginary_wavenumber_per_cm": 63, "bonded_neighbours_Å": {"Si49": "Si48 2.36, Si41 2.42, Si52 2.45, Mo81 2.46", "H73": "Mo81 1.78", "Mo81": "H73 1.78, C99 2.19, C98 2.19, C94 2.19, C97 2.21, C96 2.25, C95 2.27, Si49 2.46", "C82": "H88 1.09, C83 1.40, C87 1.40"}, "loewdin_charges_e": {"Si49": 0.01, "H73": -0.11, "Mo81": 0.6, "C82": -0.15, "C83": -0.11, "C84": -0.13, "C85": -0.12, "C86": -0.12, "C87": -0.11, "mean of all atoms": 0.04}, "gap_eV": {"r²SCAN+rVV10": 0.79, "HSE06-D3(BJ)": 1.32}, "dipole_e_Å": 0.37}, {"state": "intermediate 3", "is": "a minimum", "energy_eV": 0.03, "lengths_Å": {"Mo81–C82": 4.3, "Mo81–C83": 5.0, "Mo81–C84": 5.72, "Mo81–C85": 5.82, "Mo81–C86": 5.24, "Mo81–C87": 4.45, "Mo81–H73": 1.86, "Mo81–Si49": 2.38, "Si49–H73": 1.65}, "other_bonds_since_the_reactants": "Si52–Mo81 formed, and Si49–Si52 parted"}, {"state": "the path's end", "is": "a minimum", "energy_eV": 0.03, "lengths_Å": {"Mo81–C82": 5.02, "Mo81–C83": 5.68, "Mo81–C84": 5.78, "Mo81–C85": 5.25, "Mo81–C86": 4.54, "Mo81–C87": 4.4, "Mo81–H73": 1.86, "Mo81–Si49": 2.37, "Si49–H73": 1.65}, "bonded_neighbours_Å": {"Si49": "H73 1.65, Si48 2.31, Si41 2.35, Mo81 2.37", "H73": "Si49 1.65, Mo81 1.86", "Mo81": "H73 1.86, C98 2.23, C99 2.23, C97 2.25, C95 2.25, C96 2.27, C94 2.27, Si49 2.37, Si52 2.55"}, "loewdin_charges_e": {"Si49": 0.11, "H73": -0.05, "Mo81": 0.47, "C82": -0.12, "C83": -0.13, "C84": -0.12, "C85": -0.13, "C86": -0.12, "C87": -0.11, "mean of all atoms": 0.04}, "gap_eV": {"r²SCAN+rVV10": 1.17, "HSE06-D3(BJ)": 1.7}, "dipole_e_Å": 0.36, "other_bonds_since_the_reactants": "Si52–Mo81 formed, and Si49–Si52 parted"}, {"state": "the surface after the step", "is": "a minimum", "lengths_Å": {"Mo81–H73": 1.85, "Mo81–Si49": 2.36, "Si49–H73": 1.65}, "bonded_neighbours_Å": {"Si49": "H73 1.65, Si48 2.30, Si41 2.35, Mo81 2.36", "H73": "Si49 1.65, Mo81 1.85", "Mo81": "H73 1.85, C98 2.23, C99 2.23, C97 2.25, C95 2.26, C96 2.27, C94 2.28, Si49 2.36, Si52 2.56"}, "loewdin_charges_e": {"Si49": 0.12, "H73": -0.05, "Mo81": 0.46, "mean of all atoms": 0.04}, "gap_eV": {"r²SCAN+rVV10": 1.2, "HSE06-D3(BJ)": 1.72}, "band_edges_from_the_vacuum_eV": {"r²SCAN+rVV10": {"highest_filled": -4.47, "lowest_empty": -3.27}, "HSE06-D3(BJ)": {"highest_filled": -4.82, "lowest_empty": -3.1}}, "dipole_e_Å": 0.28, "other_bonds_since_the_reactants": "Si52–Mo81 formed, and Si49–Si52 parted"}, {"state": "the leaving gas", "is": "a molecule of C₆H₆", "loewdin_charges_e": {"C82": -0.12, "C83": -0.12, "C84": -0.12, "C85": -0.12, "C86": -0.12, "C87": -0.12, "mean of all atoms": 0.04}, "homo_lumo_gap_eV": {"r²SCAN+rVV10": 5.53, "HSE06-D3(BJ)": 6.27}}, {"state": "the settled product", "bonded_neighbours_Å": {"Si49": "Si52 2.37, Si41 2.38, Si48 2.39, Mo81 2.46", "H73": "Mo81 1.71", "Mo81": "H73 1.71, H74 1.87, C94 2.25, C97 2.26, C95 2.30, C96 2.31, C99 2.33, C98 2.39, Si49 2.46, Si50 2.57, Si41 2.64"}, "loewdin_charges_e": {"H73": -0.17, "Mo81": 0.39, "mean of all atoms": 0.04}, "gap_eV": {"r²SCAN+rVV10": 0.91, "HSE06-D3(BJ)": 1.4}, "dipole_e_Å": 0.43}], "vibrations_at_its_top": {"method": "r²SCAN+rVV10, harmonic, with imaginary wavenumbers written as negative", "moving_atoms": "C12H13Mo", "zero_point_energy_less_the_reactants_eV": -0.06, "wavenumbers_per_cm": [3203, 3201, 3182, 3179, 3178, 3172, 3170, 3168, 3164, 3161, 3155, 3154, 1571, 1504, 1486, 1481, 1471, 1454, 1443, 1439, 1437, 1423, 1369, 1342, 1334, 1172, 1150, 1147, 1144, 1136, 1133, 1024, 1021, 1016, 1005, 1002, 987, 979, 959, 948, 919, 899, 893, 878, 861, 841, 828, 811, 801, 793, 789, 720, 632, 623, 613, 608, 590, 581, 550, 466, 427, 423, 409, 387, 361, 350, 244, 227, 153, 106, 77, 71, 48, 44, 32, 30, 17, -288]}, "positions_Å": {"saddle 1": "Si41 4.15 6.69 13.75; Si48 1.46 4.02 13.76; Si49 3.28 4.89 15.01; Si52 4.96 3.18 14.89; H73 3.15 5.18 16.56; Mo81 3.31 6.13 18.45; C82 2.99 8.47 18.11; C83 2.35 8.58 19.41; C84 1.39 7.68 19.78; C85 1.00 6.62 18.87; C86 1.32 6.79 17.51; C87 2.32 7.72 17.12; H88 3.76 9.17 17.82; H89 2.70 9.33 20.11; H90 0.97 7.71 20.77; H91 0.25 5.91 19.16; H92 0.86 6.14 16.77; H93 2.63 7.80 16.09; C94 5.24 4.98 18.22; C95 5.50 6.17 18.95; C96 4.72 6.48 20.10; C97 3.71 5.59 20.54; C98 3.48 4.37 19.82; C99 4.24 4.08 18.67; H100 5.78 4.78 17.31; H101 6.21 6.89 18.56; H102 4.88 7.41 20.63; H103 3.10 5.84 21.40; H104 2.66 3.72 20.11; H105 4.01 3.20 18.08", "the surface after the step": "Si41 4.14 6.75 13.75; Si48 1.33 3.97 13.64; Si49 3.01 5.00 14.83; H73 2.55 5.18 16.40; Mo81 4.32 4.82 16.77; C94 6.07 4.13 18.05; C95 5.93 5.53 18.19; C96 4.70 6.08 18.63; C97 3.59 5.22 18.86; C98 3.70 3.82 18.66; C99 4.94 3.28 18.25; H100 7.01 3.71 17.70; H101 6.77 6.18 17.98; H102 4.58 7.15 18.71; H103 2.63 5.65 19.09; H104 2.84 3.17 18.81; H105 5.04 2.21 18.09"}, "notes_on_the_results": {"doubts": ["Mo81–C85 and Mo81–C86 parted between intermediate 1 and intermediate 2, where no saddle was located, so the saddles given are those of other parts of the step.", "By intermediate 3, Si49–Si52 parted too. The energies include that.", "The relaxation of the arriving gas ran out of steps, with a largest force of 0.07 eV/Å."]}}, {"sort": "addition of the face's Si–H to its C₆H₆ ligand and its Mo", "equation": "Si–H* + Mo(C₆H₆)₂ → Si–Mo(C₆H₆)(C₆H₆·H)*", "reacting_bonds": {"where_the_path's_search_began": "at a SiH bonded to three Si, with that group's own hydrogen", "bonds_to_form": ["H73–C98", "Mo81–Si49"], "bonds_to_break": ["Si49–H73"], "bonds_free_to_break_or_stay": ["Mo81–C98"]}, "outcome": "One saddle was found on the path.", "doubts": ["Some of these results are doubtful; see the notes after them."], "values": [{"quantity": "barrier, from the bound molecule to the highest saddle", "eV": {"r²SCAN+rVV10": 2.17, "HSE06-D3(BJ)": 2.17, "optB88-vdW": 2.12, "rev-vdW-DF2": 2.08}, "agreement": "The slab's 4 methods with dispersion span 0.09 eV, or 4% of r²SCAN+rVV10's value."}, {"quantity": "energy of the highest saddle, from the reactants apart", "eV": {"r²SCAN+rVV10": 1.57, "HSE06-D3(BJ)": 1.45, "optB88-vdW": 1.38, "rev-vdW-DF2": 1.51}, "agreement": "The slab's 4 methods with dispersion agree on the sign, and span 0.19 eV, or 12% of r²SCAN+rVV10's value."}, {"quantity": "reaction energy with all the products on the surface, from the reactants apart", "eV": {"r²SCAN+rVV10": -0.33, "HSE06-D3(BJ)": -0.55, "optB88-vdW": -0.46, "rev-vdW-DF2": -0.34}, "agreement": "The slab's 4 methods with dispersion agree on the sign, and span 0.22 eV, or 67% of r²SCAN+rVV10's value."}], "states": [{"state": "the saddle", "is": "a saddle", "energy_eV": 1.57, "lengths_Å": {"H73–C98": 1.16, "Mo81–Si49": 3.97, "Si49–H73": 2.77, "Mo81–C98": 2.39}, "angles_deg": {"Si49–H73–C98": 140, "Mo81–C98–H73": 66, "H73–Si49–Mo81": 32, "C98–Mo81–Si49": 66}, "imaginary_wavenumber_per_cm": 339, "bonded_neighbours_Å": {"Si49": "Si41 2.38, Si48 2.38, Si52 2.43", "H73": "C98 1.16", "Mo81": "12 C at 2.23 to 2.39", "C98": "H104 1.10, H73 1.16, C99 1.48, C97 1.48, Mo81 2.39"}, "loewdin_charges_e": {"Si49": -0.28, "H73": 0.17, "Mo81": 0.7, "C98": -0.24, "mean of all atoms": 0.04}, "gap_eV": {"r²SCAN+rVV10": 0.43, "HSE06-D3(BJ)": 0.77}, "dipole_e_Å": 1.4}, {"state": "the path's end", "is": "a minimum", "energy_eV": -0.33, "lengths_Å": {"H73–C98": 1.09, "Mo81–Si49": 2.68, "Si49–H73": 3.13, "Mo81–C98": 2.96}, "bonded_neighbours_Å": {"Si49": "Si48 2.42, Si41 2.44, Si52 2.44, Mo81 2.68", "H73": "C98 1.09", "Mo81": "11 C at 2.25 to 2.40, Si49 2.68", "C98": "H73 1.09, H104 1.10, C97 1.50, C99 1.51"}, "loewdin_charges_e": {"Si49": -0.01, "H73": 0.18, "Mo81": 0.67, "C98": -0.25, "mean of all atoms": 0.04}, "gap_eV": {"r²SCAN+rVV10": 1.49, "HSE06-D3(BJ)": 2.04}, "dipole_e_Å": 0.81}], "notes_on_the_results": {"doubts": ["The relaxation of the arriving gas ran out of steps, with a largest force of 0.07 eV/Å."]}}], "rates": {"about": "Rates are by transition-state theory, from each named method's energies on r²SCAN+rVV10's structures, with a value for each temperature. The spread is the range of the methods' logarithms. rev-vdW-DF2 and optB88-vdW are close kin, so their agreement shows little. Gases are ideal, with their translation, rigid rotation, symmetry number and spin. Calculated vibrations are r²SCAN+rVV10's harmonic ones, of the whole molecule and of the surface's light atoms that it engages. A small imaginary one counts as real, and any under 50 cm⁻¹ is raised to that. Estimated vibrations come from a rule of ours, which turns a gas's rigid motions into soft vibrations and is fitted to calculated ones, so their prefactors are only typical ones. On 919 calculated states, most of them outside that fit, it misses the free energy's thermal part by 12% on average (about 13-fold in a rate at 280 °C), and by far more with bulky ligands, so it's shifted to match a like calculated state where there is one. Every site is taken to cover 0.2 nm², to match the calculated one, to ignore its neighbours and to trap each molecule that strikes it while it's empty. Desorption follows from that by detailed balance. “At once” marks a constant over kT/h, about 10¹³ s⁻¹, where this theory fails and no spread is given. A reaction's rate is how fast an unreacted site is converted for good, if that were its only reaction. A product can fall back until its by-product leaves, or until a further step uses it up, which is assumed to take a second. Only the time that a site spends unreacted is counted, so a rate can exceed that step's. The rate includes the wait for a molecule, so it can't exceed the collisions, and methods that all reach that limit may still differ on the barrier. Tunnelling, other conformers and a weakly bound molecule's free gliding are left out, so the spread isn't the whole error. These are single steps on an ideal face, and not rates of growth.", "celsius": [150, 250, 350, 450], "gas_pressure_Pa": 10, "log10_collisions_with_a_site_per_second": [4.2, 4.2, 4.1, 4.1], "the_whole_molecule": {"vibrations": "calculated", "entropy_of_adsorption_J_per_mol_K_at_250_C_and_1_bar": -160, "desorption": {"log10_prefactor_per_second_at_250_C": 16.3, "arrhenius_activation_energy_eV_at_250_C": {"r²SCAN+rVV10": 0.48, "rev-vdW-DF2": 0.46, "optB88-vdW": 0.63, "HSE06-D3(BJ)": 0.6}, "log10_rate_constant_per_second": {"r²SCAN+rVV10": [10.6, 11.7, 12.4, 12.9], "rev-vdW-DF2": [10.8, 11.9, 12.6, 13.1], "optB88-vdW": [8.8, 10.3, 11.2, 11.9], "HSE06-D3(BJ)": [9.2, 10.5, 11.5, 12.1], "spread": [2.0, 1.6, 1.4, 1.2]}}, "log10_share_of_sites_taken_if_it_did_not_react": {"r²SCAN+rVV10": [-6.4, -7.5, -8.3, -8.8], "rev-vdW-DF2": [-6.6, -7.7, -8.5, -9.0], "optB88-vdW": [-4.6, -6.1, -7.1, -7.8], "HSE06-D3(BJ)": [-4.9, -6.4, -7.3, -8.0], "spread": [2.0, 1.6, 1.4, 1.2]}}, "reactions": [{"equation": "Mo(C₆H₆)₂ → Mo(C₆H₆)* + C₆H₆", "vibrations": "calculated", "over_its_transition_state_from_the_bound_molecule": {"log10_prefactor_per_second_at_250_C": 13.3, "arrhenius_activation_energy_eV_at_250_C": {"r²SCAN+rVV10": 1.63, "rev-vdW-DF2": 1.54, "optB88-vdW": 1.53, "HSE06-D3(BJ)": 1.79}, "log10_rate_constant_per_second": {"rev-vdW-DF2": [-5.1, -1.6, 0.8, 2.5], "optB88-vdW": [-4.9, -1.5, 0.9], "HSE06-D3(BJ)": [-8.1, -4.0, -1.2, 0.8]}}, "log10_reverse_rate_constant_per_second": {"rev-vdW-DF2": [1.2, 3.2, 4.6, 5.6], "optB88-vdW": [0.3, 2.5, 4.0, 5.1], "HSE06-D3(BJ)": [-2.3, 2.3, 3.6]}, "desorption_of_its_by_product": {"log10_prefactor_per_second_at_250_C": 15.1, "arrhenius_activation_energy_eV_at_250_C": {"r²SCAN+rVV10": 0.27, "rev-vdW-DF2": 0.25, "optB88-vdW": 0.39, "HSE06-D3(BJ)": 0.37}, "log10_rate_constant_per_second": {"r²SCAN+rVV10": [11.9, 12.9, 13.2], "rev-vdW-DF2": [12.1, 12.7, 13.0, "at once"], "optB88-vdW": [10.4, 11.3, 11.9], "HSE06-D3(BJ)": [10.7, 11.5, 12.1]}}, "log10_chance_that_a_colliding_molecule_reacts_before_it_leaves": {"rev-vdW-DF2": [-15.9, -13.5, -11.8, -10.5], "optB88-vdW": [-13.7, -11.7, -10.3, -9.3], "HSE06-D3(BJ)": [-17.2, -14.6, -12.7, -11.3]}, "log10_rate_per_site_per_second_if_it_were_the_only_reaction": {"rev-vdW-DF2": [-11.7, -9.3, -7.7, -6.5], "optB88-vdW": [-9.5, -7.5, -6.2], "HSE06-D3(BJ)": [-13.0, -10.4, -8.6, -7.2]}}, {"equation": "Si–H* + Mo(C₆H₆)₂ → Si–Mo(C₆H₆)(C₆H₆·H)*", "vibrations": "calculated and estimated", "over_its_transition_state_from_the_bound_molecule": {"log10_prefactor_per_second_at_250_C": 13.3, "log10_rate_constant_per_second": {"r²SCAN+rVV10": [-12.0, -7.2, -3.9, -1.5], "rev-vdW-DF2": [-6.3, -3.2, -0.9], "optB88-vdW": [-11.5, -6.8, -3.5, -1.2], "HSE06-D3(BJ)": [-12.0, -7.2, -3.9, -1.5]}}, "log10_rate_per_site_per_second_if_it_were_the_only_reaction": {"r²SCAN+rVV10": [-18.4, -14.7, -12.2, -10.5], "rev-vdW-DF2": [-17.6, -11.7, -10.1], "optB88-vdW": [-16.1, -12.9, -10.6, -9.3], "HSE06-D3(BJ)": [-17.0, -13.6, -11.2, -9.6]}}]}, "notes_on_the_results": {"doubts": ["The relaxation of the free molecule ran out of steps, with a largest force of 0.07 eV/Å."]}, "run_times": ["placing of the adsorbate's starts, by geometry alone: 5 s on 4 vCPUs (Intel Xeon).", "relaxations with a learned potential, and not DFT, 2 runs (105 atoms): 2 to 33 s each on one shared H100.", "anneals by molecular dynamics, and relaxations with a learned potential, and not DFT, 5 runs (93 to 105 atoms): 24 to 61 s each on one shared H100.", "search for poses with the learned potential PET-MAD-S 1.6.0 and D3 (105 atoms): 862 s on 16 vCPUs (Intel Xeon).", "r²SCAN+rVV10 relaxation, with the learned potential PET-MAD choosing the steps, 15 runs (80 to 105 atoms): 30 to 229 s each on 16 vCPUs (AMD EPYC, Intel Xeon).", "r²SCAN+rVV10 single point, with a search for lower electronic states, 29 runs (80 to 105 atoms): 43 to 404 s each on 16 vCPUs (AMD EPYC, Intel Xeon).", "r²SCAN+rVV10 relaxation of a molecule in the DFT code, with the learned potential PET-MAD choosing the steps, 4 runs (12 to 25 atoms): 60 to 313 s each on 8 vCPUs (AMD EPYC, Intel Xeon).", "r²SCAN+rVV10 single point of a molecule in the DFT code, with a search for lower electronic states, 3 runs (12 to 25 atoms): 43 to 172 s each on 8 vCPUs (AMD EPYC, Intel Xeon).", "search for the step's paths with the learned potential PET-MAD and D3(BJ), 2 runs (105 atoms): 3,632 to 4,482 s each on 32 vCPUs (AMD EPYC).", "first guesses at the step's saddles with the learned potential PET-MAD and D3(BJ), 2 runs (105 atoms): 279 to 292 s each on 16 vCPUs (AMD EPYC, Intel Xeon).", "searches for saddles and their ends with a learned potential, and not DFT, 6 runs (105 atoms): 38 to 570 s each on one shared H100.", "turning groups about their bonds, with no energies, 2 runs: 2 s each on 4 vCPUs (AMD EPYC).", "checks of the proposed structures with the learned potential PET-MAD and D3(BJ), 2 runs (105 atoms): 195 to 319 s each on 8 vCPUs (AMD EPYC).", "r²SCAN+rVV10 search for saddles and their ends in the DFT code, with the learned potential PET-MAD choosing the steps, 3 runs (105 atoms): 3,704 to 22,945 s each on 32 vCPUs (AMD EPYC, Intel Xeon).", "r²SCAN+rVV10 search for saddles and their ends in the DFT code, with the learned potential PET-MAD choosing the steps, 3 runs (105 atoms): 1,722 to 2,994 s each on 16 vCPUs (AMD EPYC, Intel Xeon).", "rev-vdW-DF2 single point of a molecule in the DFT code, with a search for lower electronic states, 3 runs (12 to 25 atoms): 19 to 73 s each on 8 vCPUs (AMD EPYC, Intel Xeon).", "optB88-vdW single point of a molecule in the DFT code, with a search for lower electronic states, 3 runs (12 to 25 atoms): 19 to 69 s each on 8 vCPUs (AMD EPYC, Intel Xeon).", "HSE06-D3(BJ) single point of a molecule in the DFT code, with a search for lower electronic states (25 atoms): 9 s on one H200.", "rev-vdW-DF2 single point, with a search for lower electronic states, 4 runs (80 to 105 atoms): 31 to 119 s each on 16 vCPUs (AMD EPYC, Intel Xeon).", "optB88-vdW single point, with a search for lower electronic states, 4 runs (80 to 105 atoms): 44 to 91 s each on 16 vCPUs (AMD EPYC).", "HSE06-D3(BJ) single point, with a search for lower electronic states (80 atoms): 17 s on one H200.", "rev-vdW-DF2 single points on 3 structures in the DFT code, with a search for lower electronic states, 2 runs (105 atoms): 246 to 535 s each on 16 vCPUs (AMD EPYC, Intel Xeon).", "optB88-vdW single points on 3 structures in the DFT code, with a search for lower electronic states, 2 runs (105 atoms): 172 to 212 s each on 16 vCPUs (AMD EPYC).", "HSE06-D3(BJ) single points on 3 structures in the DFT code, with a search for lower electronic states, 2 runs (105 atoms): 1,138 to 1,555 s each on 16 vCPUs (AMD EPYC, Intel Xeon).", "HSE06-D3(BJ) single point, with a search for lower electronic states, 3 runs (93 to 105 atoms): 220 to 435 s each on 16 vCPUs (AMD EPYC).", "ωB97M-V single point, with a search for lower electronic states (105 atoms): 1,763 s on 16 vCPUs (AMD EPYC).", "HSE06-D3(BJ) single point of a molecule in the DFT code, with a search for lower electronic states, 2 runs (12 atoms): 24 to 100 s each on 8 vCPUs (AMD EPYC, Intel Xeon).", "rev-vdW-DF2 single points on 4 structures in the DFT code, with a search for lower electronic states (105 atoms): 473 s on 16 vCPUs (AMD EPYC).", "optB88-vdW single points on 4 structures in the DFT code, with a search for lower electronic states (105 atoms): 281 s on 16 vCPUs (AMD EPYC).", "HSE06-D3(BJ) single points on 4 structures in the DFT code, with a search for lower electronic states (105 atoms): 1,918 s on 16 vCPUs (AMD EPYC).", "rev-vdW-DF2 single points on 5 structures in the DFT code, with a search for lower electronic states (105 atoms): 516 s on 16 vCPUs (Intel Xeon).", "optB88-vdW single points on 5 structures in the DFT code, with a search for lower electronic states (105 atoms): 302 s on 16 vCPUs (AMD EPYC).", "HSE06-D3(BJ) single points on 5 structures in the DFT code, with a search for lower electronic states (105 atoms): 2,168 s on 16 vCPUs (AMD EPYC).", "r²SCAN+rVV10 force constants by finite differences in the DFT code, 17 runs (80 to 105 atoms): 87 to 1,670 s each on 16 vCPUs (AMD EPYC, Intel Xeon).", "r²SCAN+rVV10 force constants by finite differences in the DFT code, 2 runs (12 to 25 atoms): 1,102 to 1,210 s each on 8 vCPUs (Intel Xeon).", "single points of a molecule or a capped cluster in HSE06-D3(BJ), ωB97M-V, r²SCAN+rVV10, in a triple-zeta basis, in the DFT code, 3 runs (12 to 25 atoms): 26 to 146 s each on 8 vCPUs (Intel Xeon).", "single points of a molecule or a capped cluster in HSE06-D3(BJ), ωB97M-V, r²SCAN+rVV10, in a triple-zeta basis, in the DFT code, 5 runs (36 to 48 atoms): 111 to 236 s each on 16 vCPUs (AMD EPYC, Intel Xeon)."]}